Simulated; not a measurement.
{"formula": "Ba2YInS5", "space_group": "Cmc2_1", "property": "effective masses", "method": {"name": "r²SCAN+rVV10 without spin–orbit coupling or phonons, as the bare bands' conductivity masses, averaged over each edge's carriers at 300 K", "program": "The DFT code and BoltzTraP2 26.3.1", "known_error": "In our tests against HSE06 with spin–orbit coupling, r²SCAN's mean masses were 8% off for the electrons of 12 semiconductors and 13% off for the holes of nine, which were mostly too light."}, "notes": ["A carrier's mass is the harmonic mean over directions.", "The distance to the next band is the least at one k-point, among the states within 0.1 eV of the edge.", "Spin–orbit coupling on its heavy atoms can change the masses markedly.", "The remaining notes are on the crystal's structure and ground state.", "The gap in r²SCAN+rVV10 is typically 20 to 30% too narrow, by our tests."], "structure": {"cell": {"a": 4.12, "b": 17.97, "c": 12.887}, "sites": [["Ba", "4a", 0, 0.115, 0], ["Ba", "4a", 0, 0.1343, 0.3705], ["Y", "4a", 0, 0.2121, 0.6645], ["In", "4a", 0, 0.4518, 0.2411], ["S", "4a", 0, 0.0508, 0.6323], ["S", "4a", 0, 0.2893, 0.0269], ["S", "4a", 0, 0.3154, 0.3087], ["S", "4a", 0, 0.3581, 0.6821], ["S", "4a", 0, 0.4944, 0.9116]], "relaxed_in": "r²SCAN+rVV10", "starting_structure": "a calculated one from the Alexandria database"}, "values": {"electron_mass_mₑ": 0.35, "electron_masses_by_direction_mₑ": {"along a": 0.22, "along c": 0.39, "along b": 0.65}, "electron_density_of_states_mass_mₑ": 0.36, "effective_density_of_conduction_states_at_300_K_per_cm3": 5.5e+18, "conduction_bottom_at": "Γ", "distance_to_the_next_conduction_band_eV": 0.33, "hole_mass_mₑ": 1.4, "hole_masses_by_direction_mₑ": {"along b": 0.67, "along c": 3.0, "along a": 3.3}, "hole_density_of_states_mass_mₑ": 1.7, "effective_density_of_valence_states_at_300_K_per_cm3": 5.5e+19, "valence_top_at": "Γ", "distance_to_the_next_valence_band_eV": 0.0}, "ground_state": {"method": "r²SCAN+rVV10", "program": "dft", "energy_above_hull_meV_per_atom": 5, "magnetic_order": "none"}, "run_times": {"this_property": ["r²SCAN+rVV10 single point with band energies, 6 runs (18 atoms, 20 k-points): from 14 s (bands at 28 k-points) to 95 s (bands at 320 k-points) on 16 vCPUs (AMD EPYC), summing to 4.6 min.", "BoltzTraP2, band interpolation and Boltzmann transport (18 atoms, 8 bands, 337 irreducible k-points): 10 s on 4 vCPUs (Intel Xeon).", "Together these used 74 vCPU-minutes."]}}